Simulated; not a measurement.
{"formula": "Dy2O2S", "space_group": "P-3m1", "property": "relaxed structure and formation energy", "method": {"name": "r²SCAN", "program": "our DFT code", "known_error": "On compounds of trivalent lanthanides with 4f in the core in our tests, it missed measured volumes by 1.5% and five formation enthalpies by 0.1 eV per atom on average. Its competing phases and elements may have used one too. Put on one zero, their energies agreed within 0.13 meV per atom in nine of ten, but about one magnetic run in fifty ended in another state."}, "notes": ["A learned potential took the relaxation's first steps, and DFT finished it. No distortion of lower symmetry was looked for, except any that an order of spins or orbitals brings, so the crystal may be unstable against one.", "The hull is built from a list of measured and predicted phases of these elements, in the same method. Most of those were relaxed by a learned potential and then loosely by DFT, which in a few left the potential's cell as it was.", "Dy is calculated as trivalent, with its 4f electrons held in the core, so their moment and levels are left out. Its PAW file is pslibrary's, regenerated with an added f projector that was set by agreement with VASP.", "The gap in r²SCAN is usually too narrow, but the 4f levels that are left out, above all Pr's and Tb's, can really lie inside a wide gap, and make the real one narrower still."], "structure": {"cell": {"a": 3.786, "c": 6.583}, "sites": [["Dy", "2d", "1/3", "2/3", 0.283], ["O", "2d", "1/3", "2/3", 0.6289], ["S", "1a", 0, 0, 0]], "relaxed_in": "r²SCAN", "before_relaxation": {"source": "a calculated one from the Materials Project", "space_group": "P-3m1", "cell": {"a": 3.785, "c": 6.583}, "sites": [["Dy", "2d", "1/3", "2/3", 0.2831], ["O", "2d", "1/3", "2/3", 0.6291], ["S", "1a", 0, 0, 0]]}}, "values": {"formation_energy_eV_per_atom": -3.551, "energy_above_hull_meV_per_atom": 0, "band_gap_eV": 3.38, "gap_is_direct": false, "least_direct_gap_eV": 3.72, "density_g_per_cm3": 7.91, "volume_Å3_per_atom": 16.34, "magnetic_order_without_4f_moments": "none", "dimensions_of_bonding": 3, "is_polar": false, "nearest_neighbours_Å": {"Dy–O": 2.26, "Dy–S": 2.87}, "neighbours": {"Dy": "4 O (3 at 2.26 and 1 at 2.28 Å) and 3 S at 2.87 Å", "O": "4 Dy (3 at 2.26 and 1 at 2.28 Å)", "S": "6 Dy at 2.87 Å"}, "shortest_distances_of_other_pairs_Å": {"Dy–Dy": 3.6}, "lowest_mixture_of_other_formulas": [{"formula": "Dy2O3", "space_group": "Ia-3", "share_of_atoms": 0.5, "formation_energy_eV_per_atom": -3.904, "structure_is_from": "the Materials Project"}, {"formula": "Dy2OS2", "space_group": "P2_1/c", "share_of_atoms": 0.5, "formation_energy_eV_per_atom": -2.969, "structure_is_from": "the Materials Project"}], "energy_above_that_mixture_meV_per_atom": -115}, "measured": ["Measured: density 7.88 g/cm³ (X-ray).", "Measured: formation enthalpy -1762 kJ/mol (powder, average of compiled experimental values).", "Measured: formation enthalpy -1762 kJ/mol, or -3.653 eV/atom (powder, average of compiled experimental values)."], "notes_on_the_results": {"notes": ["The formation energy is relative to hcp Dy (with weak ferromagnetic 5d moments in r²SCAN; another order or stacking of that metal may lie slightly lower), O₂ molecules and orthorhombic S₈.", "Learned potentials relaxed some other structures of this formula and put them higher, and DFT didn't calculate them, so one may still be lower. The nearest are in space groups P6_3/mmc and I4/mmm, and are estimated to lie about 15 and 130 meV per atom higher.", "The relaxed crystal is itself among the listed phases, one from the Materials Project, and the Materials Project or the COD lists a sample in its space group.", "Formation energies here have false steps from one lanthanide to the next. In our tests against measurement, and relative to La₂O₃, the sesquioxides in plain r²SCAN are bound too weakly by 0.4 eV for each Pr, 0.25 for Nd and 0.1 for Sm, and too strongly for Tb to Tm. The steps are smaller in alloys. The energy above the hull mostly cancels these steps. These calculations overstate the lanthanides' contraction. In our r²SCAN tests against measured cells, insulators' volumes were typically 2% too large with Pr or Nd and 1 to 2% too small with Dy to Tm, against 0.5% too large with Y, La or Lu.", "No moments survive from a start with parallel spins.", "The band gap is indirect, from A to K. The least direct gap lies at Γ."]}, "run_times": {"relaxation_and_ground_state": ["The learned potential PET-OMat, first guess at the structure, which DFT may not use (5 atoms): 10 s on 4 vCPUs (AMD EPYC).", "Our DFT code, r²SCAN single point, 2 runs (5 atoms): 4 s (144 k-points, spin-polarised) and 7 s (576 k-points) on 4 vCPUs.", "Our DFT code, r²SCAN relaxation (5 atoms, 144 k-points, 6 steps): 8 s on 4 vCPUs (Intel Xeon Platinum 8488C).", "Our DFT code, r²SCAN single point with band energies, 3 runs (5 atoms, 144 k-points): from 4 s (bands at 29 k-points) to 6 s (bands at 126 k-points) on 4 vCPUs, summing to 14 s.", "Together these used 2.9 vCPU-minutes."]}}